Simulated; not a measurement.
{"guest": "Br", "face": "Rh(211)", "about": "Br in place of Rh, from the face inwards. That bears on whether it gathers at the face of a growing film of Rh, or is buried in it. The face was cut from the crystal with a = 3.81 Å. It has (111) terraces three atoms wide, between (100) steps. In r²SCAN+rVV10 a thinner clean slab has a lower magnetic state, which isn't used.", "method": "Plane-wave PAW DFT in VASP 6.6.1, with its usual datasets at 450 eV. rev-vdW-DF2 made the structures, from the proposals of the learned potential PET-MAD. RPBE, BEEF-vdW and r²SCAN+rVV10 are single points on those, with all lengths scaled to each one's own lattice. The face is an ideal one, in a small cell with no other defect, and energies are electronic unless they say otherwise. The slab is Rh56, 10.0 Å thick with its lowest 16 atoms held, in a cell of 0.71 nm² by 23.6 Å. Its k-mesh is 3×3 for structures and 4×4 shifted for energies, which are extrapolated from a Gaussian smearing of 0.2 eV, and have a dipole correction. The slab's runs have no spin, and each state was tested for a magnet from one start in rev-vdW-DF2. Against rev-vdW-DF2's, lengths are +1.2% in RPBE, +1.2% in BEEF-vdW, -0.3% in r²SCAN+rVV10. The guest is counted from HBr less ½ H2, in the gas, and the atom that it replaces from solid Rh.", "search": "One Rh atom was replaced in each of 4 of its planes. At each site, PET-MAD relaxed 32 starts up to 1.5 Å off the site, and DFT the lowest one or two that stayed within 2.4 Å of it and left the other atoms on theirs. Any structure in which whole planes of the film had slid was set aside, even if lower, since these values are for the unfaulted film. The guest may be lower between the atoms, on top of the face, or where a neighbour has filled the site, none of which is sought here, and nor is any barrier.", "known_errors": ["Our check against measurements, mostly quoted ones, had only lone atoms in pure metals, with no halogen and only two on a lattice site. It added the interstitials' zero-point energies. For the deepest H's energy against the enthalpy of solution in the bulk, in 14 cases (H), rev-vdW-DF2 was off by a mean 0.11 eV (24% of their mean size), and by 21% in the changes between them, which met our mark. The first figure is 42% in RPBE, 52% in BEEF-vdW and 23% in r²SCAN+rVV10. For the face's state against the deepest, beside the enthalpy of segregation, in 15 cases (C, S, Si and H), rev-vdW-DF2 was off by a mean 0.29 eV (23% of their mean size), and by 56% in the changes between them, which missed our mark. The first figure is 25% in RPBE, 25% in BEEF-vdW and 30% in r²SCAN+rVV10. Those on a lattice site were off by 0.70 eV (50%) and 0.75 eV (79%), against measurements that we had marked beforehand as weak.", "In random samples, the differences between a case's states and tops moved by a mean 0.01 eV (1% of their mean size) and at most 0.10 eV, in 174 cases, with two more k-points each way in rev-vdW-DF2. Lone atoms' formation energies then moved by a mean 0.01 eV (1% of their mean size) and at most 0.14 eV, in 171 cases. The Bader charges' grid wasn't tested.", "Our DFT code, a second code with its own datasets, differed on the energies between states and tops by a mean 0.02 eV (1% of their mean size) and at most 0.14 eV, in 122 cases, and in r²SCAN+rVV10 by a mean 0.02 eV (1% of their mean size) and at most 0.15 eV, in 122 cases. It didn't repeat the formation energies.", "On lattice sites, a larger slab moved those differences in rev-vdW-DF2 by a mean 0.11 eV (13% of their mean size) and at most 0.53 eV, in 18 cases, and the formation energies by a mean 0.09 eV (5% of their mean size) and at most 0.59 eV, in 20 cases.", "Between the atoms, a larger slab moved those differences in rev-vdW-DF2 by a mean 0.08 eV (4% of their mean size) and at most 0.37 eV, in 9 cases, and the formation energies by a mean 0.05 eV (4% of their mean size) and at most 0.20 eV, in 9 cases.", "With three times the starts, on the same potential, 1 of 119 states and 1 of 15 tops were new or over 0.05 eV lower."], "sites": [{"site_under_the_outermost_atoms_Å": 0.0, "the_guest_lies": "beside or over the vacancy, rather than in it", "formation_energy_eV": {"rev-vdW-DF2": -1.56, "RPBE": -1.09, "BEEF-vdW": -1.38, "r²SCAN+rVV10": -1.72, "range": "0.63 eV, 44% of their mean size", "signs": "agree"}, "energy_over_that_at_4.5_Å_eV": {"rev-vdW-DF2": -4.74, "RPBE": -4.83, "BEEF-vdW": -4.67, "r²SCAN+rVV10": -5.22, "range": "0.55 eV, 11% of their mean size", "signs": "agree"}, "in_rev-vdW-DF2": {"move_off_the_site_Å": 2.24, "height_over_the_clean_face's_outermost_atoms_Å": 1.35, "nearest_neighbours_Å": {"Rh": [2.5, 2.5]}, "bader_charge_e": -0.28, "largest_move_of_a_film_atom_Å": 0.1, "it_and_its_neighbours_Å": "Br 0.00 0.00 1.35; Rh -1.15 -0.85 -0.70; Rh 0.60 1.29 -0.70"}}, {"site_under_the_outermost_atoms_Å": 0.7, "outcome": "No minimum was found with the guest on that site. DFT's starts ended 4 with the guest over 2.4 Å from the site."}, {"site_under_the_outermost_atoms_Å": 2.2, "the_guest_lies": "in the site", "formation_energy_eV": {"rev-vdW-DF2": 2.77, "RPBE": 3.28, "BEEF-vdW": 2.87, "r²SCAN+rVV10": 2.99, "range": "0.51 eV, 17% of their mean size", "signs": "agree"}, "energy_over_that_at_4.5_Å_eV": {"rev-vdW-DF2": -0.4, "RPBE": -0.46, "BEEF-vdW": -0.41, "r²SCAN+rVV10": -0.51, "range": "0.11 eV, 25% of their mean size", "signs": "agree"}, "in_rev-vdW-DF2": {"move_off_the_site_Å": 0.56, "height_over_the_clean_face's_outermost_atoms_Å": -1.72, "nearest_neighbours_Å": {"Rh": [2.42, 2.42, 2.51, 2.51, 2.71, 2.77, 2.77, 2.88]}, "bader_charge_e": -0.03, "largest_move_of_a_film_atom_Å": 0.22, "it_and_its_neighbours_Å": "Br 0.00 0.00 -1.72; Rh 0.67 1.35 0.18; Rh -1.18 -0.93 0.18; Rh 2.48 -0.22 -1.38; Rh 0.71 -2.38 -1.38; Rh -1.94 1.58 -0.67; Rh 1.55 2.24 -2.23; Rh -1.89 -1.96 -2.23; Rh 1.54 -1.26 -3.80"}}, {"site_under_the_outermost_atoms_Å": 4.5, "the_guest_lies": "in the site", "formation_energy_eV": {"rev-vdW-DF2": 3.17, "RPBE": 3.74, "BEEF-vdW": 3.28, "r²SCAN+rVV10": 3.51, "range": "0.57 eV, 17% of their mean size", "signs": "agree"}, "in_rev-vdW-DF2": {"move_off_the_site_Å": 0.08, "height_over_the_clean_face's_outermost_atoms_Å": -4.63, "nearest_neighbours_Å": {"Rh": [2.66, 2.66, 2.68, 2.71, 2.71, 2.77, 2.77, 2.78, 2.78, 2.82, 2.82, 2.83]}, "bader_charge_e": -0.1, "largest_move_of_a_film_atom_Å": 0.09, "it_and_its_neighbours_Å": "Br 0.00 0.00 -4.63; Rh 0.89 1.05 -6.90; Rh -0.85 -1.08 -6.90; Rh 1.75 -1.43 -6.09; Rh -0.86 2.47 -5.31; Rh -2.60 0.35 -5.31; Rh 1.75 2.14 -4.52; Rh -1.74 -2.15 -4.52; Rh 2.60 -0.35 -3.71; Rh 0.87 -2.48 -3.71; Rh 0.87 1.04 -2.16; Rh -0.85 -1.06 -2.16; Rh -1.75 1.43 -2.92"}}], "run_times": ["rev-vdW-DF2 single points on a crystal at several volumes in VASP (1 atoms): 361 s on 16 vCPUs (AMD EPYC).", "RPBE single points on a crystal at several volumes in VASP (1 atoms): 28 s on 16 vCPUs (Intel Xeon).", "BEEF-vdW single points on a crystal at several volumes in VASP (1 atoms): 242 s on 16 vCPUs (Intel Xeon).", "r²SCAN+rVV10 single points on a crystal at several volumes in VASP (1 atoms): 82 s on 16 vCPUs (AMD EPYC).", "a search with the learned potential PET-MAD, 5 runs (56 atoms): 57 to 81 s each on 16 vCPUs (AMD EPYC, Intel Xeon).", "rev-vdW-DF2 relaxation of a slab in VASP, with the learned potential PET-MAD choosing the steps, 10 runs (56 atoms): 1,282 to 4,469 s each on 16 vCPUs (AMD EPYC, Intel Xeon).", "rev-vdW-DF2 single point on a slab in VASP, with Bader's charges by critic2, 5 runs (56 atoms): 820 to 1,241 s each on 16 vCPUs (AMD EPYC).", "RPBE, BEEF-vdW and r²SCAN+rVV10 single points on a slab in VASP, 4 runs (56 atoms): 3,254 to 7,751 s each on 16 vCPUs (AMD EPYC, Intel Xeon).", "rev-vdW-DF2 test for spin in VASP, 4 runs (56 atoms): 4,342 to 12,399 s each on 16 vCPUs (AMD EPYC, Intel Xeon).", "rev-vdW-DF2 relaxation of a molecule, and its single points in four functionals, in VASP, 2 runs (2 atoms): 132 to 145 s each on 16 vCPUs (AMD EPYC)."]}